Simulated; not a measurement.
{"formula": "LaCuOS", "space_group": "P4/nmm", "property": "orbital make-up of the electronic states", "method": {"name": "r²SCAN, with Löwdin's projections of the states", "program": "our DFT code", "known_error": "In our tests on 61 crystals, our DFT code and VASP agreed within 0.05 eV on a centre and 1 point on a share nine times in ten, but another choice of orbitals often changes a share by 10 to 60% of itself, and typically moves a centre by 0.1 eV, or by 0.3 for an early metal's d and 0.7 for a metal's p."}, "notes": ["Our DFT code projects the states on free atoms' orbitals, made orthogonal by Löwdin's method, and our own script averages over energy, so counts and shares are approximate.", "A shell's centre is the mean energy of the middle 80% of its filled states, over all its element's atoms, and its marks are the means around their 10% and 90% points. Its count includes its share of the bonds, so a formally empty shell has one too.", "What a shell has below the lowest energy that is counted, as in the 2s bands of N, O and F, is left out, so its count can be short.", "Energies are from the valence-band top, and states are counted down to −12 eV. A shell may have gaps between its marks, so its centre is a mean and needn't be a level. Weight in a distant band can pull a mark far out, and the centre too.", "The shares of the highest filled and the lowest empty state are means over any states that are degenerate with them. Those within 0.3 eV can differ, since a flatter band nearby can outweigh that state.", "The rest of the states lies in shells that aren't named, such as most elements' outer s, or in no orbital, as between the atoms. Most metals' empty p shells aren't projected on, so their neighbours' counts and shares take in part of that weight.", "The d shell of La is wide enough to take in part of the neighbours' states, so its weight in the filled states can be too high.", "The f shell of La is empty in the free atom, so its count is mixed in from other states, and its weight in the filled states depends much on the projection.", "r²SCAN puts the empty f levels of La too low, so their share of the lowest empty states can be too high.", "The remaining notes are on the crystal's structure and ground state.", "r²SCAN puts Cu's and Ag's filled d levels too high, so such a compound's gap is typically 0.6 to 1.1 eV too narrow, and can close."], "structure": {"origin_choice": 2, "cell": {"a": 3.98, "c": 8.535}, "sites": [["La", "2c", 0.25, 0.25, 0.3515], ["Cu", "2a", 0.75, 0.25, 0], ["O", "2b", 0.75, 0.25, 0.5], ["S", "2c", 0.25, 0.25, 0.8418]], "relaxed_in": "r²SCAN", "starting_structure": "a measured one from the Crystallography Open Database"}, "values": {"filled_shells": {"La 5d": {"electrons_per_atom": 1.3, "centre_eV": -3.89, "lower_mark_eV": -5.1, "upper_mark_eV": -1.9}, "La 4f": {"electrons_per_atom": 0.2, "centre_eV": -2.91, "lower_mark_eV": -4.2, "upper_mark_eV": -0.9}, "Cu 3d": {"electrons_per_atom": 9.8, "centre_eV": -2.06, "lower_mark_eV": -3.9, "upper_mark_eV": -0.8}, "O 2p": {"electrons_per_atom": 4.6, "centre_eV": -3.41, "lower_mark_eV": -4.4, "upper_mark_eV": -2.5}, "S 3p": {"electrons_per_atom": 4.9, "centre_eV": -3.8, "lower_mark_eV": -5.7, "upper_mark_eV": -0.7}}, "shares_within_0.3_eV_of_the_valence_band_top_percent": {"Cu 3d": 48, "S 3p": 45, "La 5d": 2, "O 2p": 2, "La 4f": 1, "the rest": 2}, "shares_within_0.3_eV_of_the_conduction_band_bottom_percent": {"La 5d": 40, "La 4f": 28, "Cu 3d": 4, "S 3p": 1, "the rest": 26}, "shares_of_the_highest_filled_state_percent": {"S 3p": 49, "Cu 3d": 45, "O 2p": 3, "La 5d": 1, "the rest": 1}, "shares_of_the_lowest_empty_state_percent": {"La 5d": 38, "La 4f": 23, "Cu 3d": 6, "the rest": 33}}, "ground_state": {"method": "r²SCAN", "program": "our DFT code", "energy_above_hull_meV_per_atom": 0, "magnetic_order": "none"}, "run_times": {"this_property": ["Our DFT code, r²SCAN single point with density of states (8 atoms, 147 k-points, 1,372-point k-mesh for the density of states): 6 s on 16 vCPUs (AMD EPYC)."]}}